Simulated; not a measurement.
{"formula": "Ca2NpMoO6", "space_group": "P2_1/c", "property": "magnetic ground state among collinear orders", "method": {"name": "r²SCAN+U (U = 2.7 eV on Mo)", "program": "dft", "known_error": "On oxides and halides with a U in our tests, it told rightly whether a magnet has a net moment or is an antiferromagnet in 158 of 184, missed measured ordered moments by 0.3 μB on average, and gave an order to 10 of 11 that really have none."}, "notes": ["The moments are spins alone, and a site's is that within a sphere whose radius is about 0.4 of its atom's shortest bond. That holds only a third to three quarters of a 4d or 5d ion's spin.", "The values with spin–orbit coupling rest on a further run, with no atom moved and the spins started along c. All the others leave it out. A small change in an actinide's spin doesn't show that the coupling matters little.", "A partly filled 5f shell has several states in r²SCAN, and a calculation can end in one that is up to 0.1 eV per atom above the lowest, with another gap and another ranking of the magnetic orders.", "The moments on neptunium are the spins alone, without the orbital moment, which opposes the spin and is usually as large or larger. The real moments on neptunium, and their order, may be quite different, or they may vanish.", "r²SCAN puts the filled 5f levels of neptunium too high and the empty ones too low, so the real gap may be much wider than r²SCAN's, as it was by 1.5 to 2 eV in our tests of three dioxides."], "caution": "Some of these results are doubtful; see the notes after them.", "values": {"magnetic_order": "ferromagnetic", "kind_of_order_is_decided_in_this_method": true, "net_moment_μB_per_formula_unit": 5.0, "magnetisation_T": 0.44, "site_moments_μB": {"Np": 1.98, "Mo": 1.68}, "with_spin_orbit": {"sizes_of_spin_moments_μB": {"Np": 1.84, "Mo": 1.68}, "net_spin_moment_μB_per_formula_unit": 4.88}, "without_it_on_the_same_k_points": {"sizes_of_spin_moments_μB": {"Np": 1.98, "Mo": 1.68}, "net_spin_moment_μB_per_formula_unit": 5.0}, "list_of_orders": [{"order": "parallel spins", "energy_meV_per_magnetic_atom": 0}, {"order": "spins opposed in 1/6 of the Mo–Np pairs at 4.05 Å, none of the Np–Np pairs at 5.61 Å and half at 5.70 Å", "energy_meV_per_magnetic_atom": 8.3}, {"order": "spins opposed in 1/3 of the Mo–Np pairs at 4.05 Å, none of the Np–Np pairs at 5.61 Å and all at 5.70 Å", "energy_meV_per_magnetic_atom": 14.9}, {"order": "Mo opposed to Np (spins opposed in all of the Mo–Np pairs at 4.05 Å, none of the Np–Np pairs at 5.61 Å and none at 5.70 Å)", "energy_meV_per_magnetic_atom": 63}]}, "structure": {"cell": {"a": 5.606, "b": 5.844, "c": 9.798, "beta": 124.4}, "sites": [["Ca", "4e", 0.2662, 0.056, 0.7504], ["Np", "2a", 0, 0, 0], ["Mo", "2d", 0.5, 0, 0.5], ["O", "4e", 0.1362, 0.051, 0.2527], ["O", "4e", 0.2555, 0.6969, 0.061], ["O", "4e", 0.3681, 0.199, 0.0607]], "relaxed_in": "r²SCAN+U (U = 2.7 eV on Mo)", "starting_structure": "a calculated one from the Alexandria database"}, "ground_state": {"method": "r²SCAN+U", "program": "dft", "energy_above_hull_meV_per_atom": 25}, "notes_on_the_results": {"notes": ["By their coarse meshes of k-points, the list's energies can be several meV off.", "The pairs that O bridges at over 140° are Mo–O–Np at 4.05 Å (141 to 144°).", "This is the lowest state found from 18 collinear starts. The list's distances and energies, per Np or Mo atom, are from rougher runs with fewer k-points, on the structure relaxed from parallel spins. With the two compared states relaxed and with the full k-points, the best other state of short period (spins opposed in 1/3 of the Mo–Np pairs at 4.05 Å, none of Np–Np at 5.61 Å and all at 5.70 Å) lies 14.0 meV per Np or Mo atom higher. An order that turns over less often, as with two layers up and two down, or unevenly, as with one spin in four, lies closer to parallel spins, at +7.8 meV per Np or Mo atom with the full k-points, but isn't counted as the best other state. The list leaves out further states, from +24 up."]}}